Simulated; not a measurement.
{"formula": "Hf2ON2", "space_group": "I4/mmm", "property": "surface energy and band edges", "of": {"face": "(1 0 0)", "termination": "Hf2ON2, with Hf2ON2 at 2.00 Å beneath it as cut"}, "method": {"name": "r²SCAN on a slab, with HSE06 for the band edges that are marked so", "program": "dft", "known_error": "In our tests on ten faces, ionisation energies were on average 0.4 eV off in HSE06 and 0.8 in r²SCAN, and up to 1.1 and 1.7 too low (MgO), and seven faces' affinities 0.3 and 0.4 eV off on average, and up to 0.9 and 1.2; the surface energy is untested."}, "notes": ["The cut breaks 9.2 Hf–N (2.14 Å) bonds per nm², for the two new faces together.", "The slab is bare and stoichiometric. A learned potential (PET-OMat) chose its cut and starting positions, from which r²SCAN relaxed it, with its middle held. A reconstruction may have been missed.", "The values leave out spin–orbit coupling.", "The remaining notes are on the crystal's structure and ground state.", "The gap in r²SCAN is typically 20 to 30% too narrow, by our tests."], "structure": {"cell": {"a": 3.991, "c": 10.852}, "sites": [["Hf", "4e", 0, 0, 0.179], ["O", "2a", 0, 0, 0], ["N", "4d", 0, 0.5, 0.25]], "relaxed_in": "r²SCAN", "starting_structure": "a calculated one from the Open Quantum Materials Database", "slab": {"atoms": 45, "thickness_A": 18.0, "surface_cell": {"a": 3.99, "b": 10.85, "gamma": 90.0}}}, "values": {"surface_energy_J_per_m2": 1.26, "ionisation_energy_eV": 5.04, "electron_affinity_eV": 2.69, "ionisation_energy_hse06_eV": 5.45, "electron_affinity_hse06_eV": 2.43, "gap_at_face_eV": 2.35, "tensile_surface_stress_averaged_over_directions_N_per_m": 1.9, "outer_atoms_move_out_from_slab_middle_A": {"Hf": -0.1, "N": 0.0, "O": -0.06}}, "ground_state": {"method": "r²SCAN", "program": "dft", "energy_above_hull_meV_per_atom": 46, "magnetic_order": "none"}, "notes_on_the_results": {"notes": ["The remaining notes are on the crystal's structure and ground state.", "The crystal's relaxation began in space group C2/m with 5 atoms in the primitive cell, and ended within 0.03 Å of the higher symmetry of space group I4/mmm.", "The crystal lies 46 meV per atom above another structure of this formula, one from the Materials Project in space group P1."]}, "run_times": {"this_property": ["The learned potential PET-OMat, first guess at the structure, which DFT may not use (5 atoms): 11 s on 4 vCPUs (Intel Xeon).", "The learned potential PET-OMat, screening and relaxations of candidate slabs, 3 runs (at most 128 atoms): from 44 s (1 face) to 4.4 min (12 faces) on 16 vCPUs (AMD EPYC), summing to 6.0 min.", "r²SCAN relaxation in a fixed cell, 6 runs (cell with vacuum): from 11 s (20 atoms, 15 k-points, 5 steps) to 28 s (45 atoms, 10 k-points, 4 steps) on 16 vCPUs (AMD EPYC), summing to 2.0 min.", "r²SCAN single point, 5 runs (cell with vacuum): from 12 s (20 atoms, 24 k-points) to 27 s (40 atoms, 16 k-points) on 16 vCPUs (AMD EPYC), summing to 96 s.", "r²SCAN single point, 7 runs: from 7 s (5 atoms, 156 k-points) to 54 s (30 atoms, 12 k-points, cell with vacuum) on 4 vCPUs (AMD EPYC), summing to 2.6 min.", "r²SCAN single point with band energies, 3 runs (cell with vacuum): from 35 s (45 atoms, 12 k-points, bands at 21 k-points) to 41 s (40 atoms, 16 k-points, bands at 22 k-points) on 16 vCPUs (AMD EPYC), summing to 1.9 min.", "r²SCAN single point with band energies, 2 runs (5 atoms, bands at 1 k-point): 6 s (72 k-points) and 9 s (128 k-points) on 4 vCPUs (AMD EPYC).", "HSE06 single point with band energies (5 atoms, 128 k-points, bands at 5 k-points): 15 s on 16 vCPUs (AMD EPYC).", "HSE06 single point, 3 runs (cell with vacuum): from 3.0 min (20 atoms, 8 k-points) to 21 min (30 atoms, 8 k-points) on 16 vCPUs (AMD EPYC), summing to 29 min.", "Together these used 11 vCPU-hours.", "These runs were for 3 cuts of its faces together."]}}